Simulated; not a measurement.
{"material": "amorphous Al₀.₆Sc₀.₄O₁.₅ on InGaAs₂", "family": "amorphous insulators on silicon, germanium and other cubic channels", "design": {"channel": "InGaAs2", "host": "Al", "guest": "Sc", "share": 0.4, "nitrogen": 0}, "what": "one cell of amorphous Al₀.₆Sc₀.₄O₁.₅", "formula": "Al29Sc19O72", "method": "Quenched from the melt with the learned potential PET-MAD, which also gave the vibrations, and relaxed with its cell in r²SCAN (our DFT code). The gap with vibrations is from one snapshot, so its difference from the gap at rest is noisy. A gap is at Γ. It passes over one filled level for every 20 anions, and up to as many empty ones that are spread over fewer than ten atoms. Our DFT code is version 0.2.0, and VASP is version 6.6.1, in our patched build r10. PET-MAD gives forces in two ways, as the gradient of its energy and by a quicker direct prediction, which needn't agree with it. This cell was quenched with the gradient, and the glasses in the method's own check against measurements with the direct forces. The optical permittivity is from r²SCAN in VASP.", "check_against_measurements": {"summary": "This method failed its check, against internal photoemission from one group on 12 channels and photoemission from seven groups on silicon. Between channels, a change in the insulator's conduction edge over the channel's valence edge was 0.68 eV off (root mean square), where 0.5 was allowed and predicting no change gives 0.70. A change of insulator was 0.69 eV off for electrons, against 0.64, and 0.87 for holes, against 0.92. Without silica, both were about twice as far off as predicting no change. Against internal photoemission, the conduction edges of insulators other than silica lay 0.5 eV too low on silicon, on average, and 0.5 eV too high on germanium. Barriers for holes were 0.7 eV too high on average, and Al₂O₃'s and HfO₂'s on silicon 0.9 to 2.3 eV too high. Nine of the alloy channels weren't compared, SiGe among them. The channel's gap, which the barrier for electrons subtracts, is unchecked, as are the density, the permittivity and the bonds.", "properties": {}}, "caveats": ["By our own rule, a cell is partly crystallised if its cations' strongest Bragg peak is over half a perfect crystal's. Glassy ones have 0.15 to 0.4 of it, and some lie between.", "The hybrid's gaps of these glasses can miss those of real films by about 2 eV either way. Silica's is 9.9 eV against a measured 8.9 (Afanas'ev and Stesmans, 2000)."], "quench_ps": 13.8, "partly_crystallised": false, "density_g_cm3": 3.234, "optical_permittivity_zz": 3.273, "gap_ev": {"r2scan": 4.439, "hse06": 5.538, "dielectric_dependent_pbe0": 6.824, "dielectric_dependent_pbe0_with_vibrations": 6.686}, "cations": {"Al": {"anions_around": 4.345, "median_bond_angstrom": 1.786}, "Sc": {"anions_around": 5.789, "median_bond_angstrom": 2.128}}, "largest_force_left_ev_angstrom": 0.023, "structure_from_learned_potential": {"lattice_angstrom": [[11.284, 0.0, 0.0], [0.0, 11.284, 0.0], [0.0, 0.0, 11.284]], "sites_fractional": [["O", 0.5356, 0.7383, 0.1313], ["O", 0.2, 0.8986, 0.7412], ["O", 0.2772, 0.1799, 0.826], ["O", 0.2222, 0.748, 0.1139], ["Al", 0.5477, 0.2322, 0.5579], ["O", 0.5691, 0.3675, 0.4734], ["Al", 0.5811, 0.3862, 0.3141], ["O", 0.823, 0.1042, 0.7106], ["Al", 0.2931, 0.8514, 0.39], ["O", 0.5927, 0.9816, 0.3021], ["O", 0.944, 0.4343, 0.3503], ["O", 0.2494, 0.6404, 0.8587], ["Sc", 0.4838, 0.9236, 0.7894], ["O", 0.4611, 0.0233, 0.0904], ["Al", 0.4306, 0.2377, 0.8207], ["O", 0.1612, 0.114, 0.615], ["Al", 0.1391, 0.579, 0.9492], ["Al", 0.9203, 0.192, 0.7974], ["Al", 0.5946, 0.07, 0.9958], ["Al", 0.2198, 0.7404, 0.7344], ["Sc", 0.5399, 0.9393, 0.5235], ["O", 0.9198, 0.4791, 0.1265], ["Sc", 0.7908, 0.9326, 0.7232], ["Al", 0.9064, 0.4224, 0.4995], ["O", 0.7425, 0.8061, 0.0667], ["Al", 0.4534, 0.0273, 0.2509], ["Sc", 0.8727, 0.456, 0.9611], ["O", 0.1774, 0.5048, 0.0805], ["Al", 0.3545, 0.4133, 0.6248], ["O", 0.8384, 0.6076, 0.8746], ["O", 0.629, 0.1086, 0.4975], ["Al", 0.1984, 0.6397, 0.2297], ["O", 0.7605, 0.0669, 0.041], ["O", 0.0154, 0.4947, 0.5889], ["O", 0.4109, 0.005, 0.6371], ["O", 0.4264, 0.812, 0.4669], ["Sc", 0.4328, 0.6365, 0.8399], ["Al", 0.2564, 0.9899, 0.6239], ["O", 0.6673, 0.257, 0.6513], ["O", 0.5589, 0.3355, 0.8469], ["O", 0.5894, 0.6266, 0.5412], ["O", 0.486, 0.0983, 0.8725], ["Sc", 0.7693, 0.2449, 0.1187], ["Al", 0.9574, 0.7718, 0.622], ["O", 0.3421, 0.4769, 0.4825], ["O", 0.8126, 0.9311, 0.2568], ["O", 0.2331, 0.3345, 0.2441], ["O", 0.6204, 0.907, 0.6769], ["O", 0.8852, 0.8706, 0.8751], ["O", 0.994, 0.9249, 0.0727], ["O", 0.2386, 0.9532, 0.9763], ["Al", 0.1771, 0.2245, 0.7185], ["Sc", 0.6765, 0.8158, 0.2363], ["O", 0.9516, 0.2324, 0.1569], ["O", 0.2223, 0.6611, 0.6002], ["O", 0.2076, 0.1249, 0.1411], ["O", 0.4404, 0.3734, 0.2572], ["O", 0.159, 0.514, 0.3254], ["O", 0.482, 0.4998, 0.0386], ["Sc", 0.8008, 0.5055, 0.264], ["Sc", 0.0865, 0.9516, 0.8788], ["Al", 0.644, 0.4807, 0.5571], ["Sc", 0.3302, 0.4077, 0.101], ["O", 0.8069, 0.726, 0.6711], ["Sc", 0.1173, 0.6081, 0.4725], ["O", 0.6994, 0.4854, 0.7077], ["Al", 0.0699, 0.4309, 0.7198], ["O", 0.1085, 0.1624, 0.3518], ["O", 0.2159, 0.7215, 0.3659], ["O", 0.6106, 0.5356, 0.2674], ["O", 0.0435, 0.7054, 0.9739], ["O", 0.2171, 0.3786, 0.6864], ["O", 0.9416, 0.9224, 0.6186], ["O", 0.3851, 0.1372, 0.3337], ["Sc", 0.7447, 0.6965, 0.4872], ["O", 0.2079, 0.9371, 0.4868], ["Al", 0.94, 0.7218, 0.8618], ["Al", 0.7366, 0.0048, 0.3788], ["Al", 0.6051, 0.7867, 0.9805], ["Sc", 0.9379, 0.8076, 0.3217], ["O", 0.8738, 0.291, 0.5595], ["O", 0.7177, 0.3288, 0.2678], ["O", 0.4324, 0.5245, 0.6986], ["Al", 0.7262, 0.627, 0.7694], ["Sc", 0.0475, 0.3883, 0.2185], ["O", 0.0434, 0.7263, 0.743], ["Al", 0.0724, 0.7905, 0.1], ["O", 0.8517, 0.0802, 0.4526], ["Al", 0.313, 0.4495, 0.3321], ["O", 0.0333, 0.2803, 0.7399], ["O", 0.6293, 0.9312, 0.9134], ["O", 0.962, 0.7138, 0.4794], ["Al", 0.8338, 0.9287, 0.0249], ["Sc", 0.0384, 0.0811, 0.1959], ["O", 0.7146, 0.4083, 0.0285], ["Al", 0.5008, 0.5892, 0.1705], ["O", 0.6138, 0.6787, 0.86], ["O", 0.0374, 0.9492, 0.3224], ["Sc", 0.0453, 0.0444, 0.4738], ["O", 0.3934, 0.7585, 0.7157], ["O", 0.0323, 0.703, 0.2198], ["Sc", 0.4067, 0.6594, 0.562], ["O", 0.5986, 0.2172, 0.0622], ["Al", 0.5623, 0.3598, 0.0024], ["O", 0.827, 0.3073, 0.8529], ["O", 0.3511, 0.9075, 0.2563], ["O", 0.3524, 0.5737, 0.2277], ["Al", 0.6954, 0.3409, 0.7747], ["O", 0.388, 0.2935, 0.9822], ["Al", 0.7826, 0.1694, 0.5676], ["Al", 0.2477, 0.1833, 0.2838], ["O", 0.7755, 0.51, 0.4765], ["O", 0.7855, 0.6909, 0.3077], ["O", 0.4458, 0.8019, 0.9353], ["Sc", 0.3139, 0.1136, 0.9962], ["O", 0.4264, 0.2725, 0.6524], ["O", 0.7043, 0.8647, 0.4547], ["O", 0.0461, 0.4865, 0.8637], ["O", 0.0107, 0.098, 0.88], ["Sc", 0.3553, 0.856, 0.0791]]}, "structure_after_r2scan": {"lattice_angstrom": [[11.143, 0.021, 0.135], [0.021, 11.385, 0.02], [0.135, 0.02, 11.287]], "sites_fractional": [["O", 0.5285, 0.7372, 0.1302], ["O", 0.2011, 0.8993, 0.7477], ["O", 0.2749, 0.179, 0.8289], ["O", 0.2286, 0.7442, 0.1149], ["Al", 0.5465, 0.2463, 0.5529], ["O", 0.5552, 0.378, 0.4655], ["Al", 0.5763, 0.3933, 0.3093], ["O", 0.8021, 0.1149, 0.7092], ["Al", 0.2965, 0.8534, 0.3964], ["O", 0.5954, 0.9814, 0.3076], ["O", 0.9439, 0.4222, 0.3419], ["O", 0.2487, 0.6406, 0.8597], ["Sc", 0.4823, 0.9228, 0.7868], ["O", 0.4679, 0.0206, 0.0918], ["Al", 0.4296, 0.2355, 0.8194], ["O", 0.161, 0.115, 0.6187], ["Al", 0.1359, 0.5729, 0.9457], ["Al", 0.913, 0.1934, 0.7899], ["Al", 0.5989, 0.0688, 0.9938], ["Al", 0.2189, 0.7423, 0.7385], ["Sc", 0.5442, 0.9461, 0.5224], ["O", 0.916, 0.476, 0.1208], ["Sc", 0.7827, 0.9413, 0.7442], ["Al", 0.9139, 0.4068, 0.4928], ["O", 0.7356, 0.802, 0.0673], ["Al", 0.4573, 0.0282, 0.2519], ["Sc", 0.8674, 0.4601, 0.9562], ["O", 0.171, 0.4853, 0.0673], ["Al", 0.3535, 0.4165, 0.6244], ["O", 0.8354, 0.617, 0.8823], ["O", 0.6233, 0.1184, 0.5139], ["Al", 0.1993, 0.6483, 0.2393], ["O", 0.7587, 0.0629, 0.0481], ["O", 0.0182, 0.4845, 0.5819], ["O", 0.4098, 0.0024, 0.6374], ["O", 0.4326, 0.8144, 0.4683], ["Sc", 0.4331, 0.6351, 0.841], ["Al", 0.2537, 0.99, 0.628], ["O", 0.6757, 0.3025, 0.6248], ["O", 0.56, 0.3286, 0.8413], ["O", 0.5949, 0.6172, 0.541], ["O", 0.4855, 0.0964, 0.8726], ["Sc", 0.7684, 0.2461, 0.1157], ["Al", 0.955, 0.7832, 0.6275], ["O", 0.3287, 0.4784, 0.4826], ["O", 0.8158, 0.9163, 0.2351], ["O", 0.2288, 0.3356, 0.2488], ["O", 0.624, 0.9084, 0.6718], ["O", 0.8898, 0.8733, 0.8881], ["O", 0.0024, 0.9245, 0.0776], ["O", 0.2363, 0.9551, 0.983], ["Al", 0.1762, 0.2247, 0.7217], ["Sc", 0.6724, 0.7932, 0.2387], ["O", 0.9538, 0.228, 0.1558], ["O", 0.2266, 0.6634, 0.6053], ["O", 0.214, 0.1296, 0.1444], ["O", 0.4376, 0.3777, 0.25], ["O", 0.1536, 0.5205, 0.3244], ["O", 0.4776, 0.4999, 0.03], ["Sc", 0.8029, 0.5006, 0.2633], ["Sc", 0.08, 0.9551, 0.884], ["Al", 0.6494, 0.468, 0.564], ["Sc", 0.327, 0.4046, 0.0984], ["O", 0.8051, 0.7324, 0.6743], ["Sc", 0.1232, 0.6061, 0.481], ["O", 0.7036, 0.4957, 0.7162], ["Al", 0.0679, 0.4291, 0.7172], ["O", 0.112, 0.1567, 0.3555], ["O", 0.2194, 0.7249, 0.3729], ["O", 0.6087, 0.5408, 0.259], ["O", 0.0446, 0.7009, 0.9784], ["O", 0.2179, 0.3778, 0.6922], ["O", 0.9374, 0.9326, 0.6282], ["O", 0.3908, 0.1407, 0.3328], ["Sc", 0.7521, 0.6867, 0.4922], ["O", 0.2056, 0.9363, 0.4928], ["Al", 0.9411, 0.7268, 0.8693], ["Al", 0.7461, 0.9876, 0.3609], ["Al", 0.6035, 0.7912, 0.9781], ["Sc", 0.9414, 0.8024, 0.3271], ["O", 0.8958, 0.2678, 0.5441], ["O", 0.7134, 0.3308, 0.2642], ["O", 0.4326, 0.5245, 0.6983], ["Al", 0.7284, 0.6344, 0.7737], ["Sc", 0.0481, 0.3863, 0.2065], ["O", 0.0421, 0.7316, 0.7452], ["Al", 0.0793, 0.7891, 0.0983], ["O", 0.8433, 0.072, 0.4414], ["Al", 0.3066, 0.452, 0.3306], ["O", 0.0309, 0.2814, 0.7408], ["O", 0.6359, 0.9329, 0.9038], ["O", 0.9656, 0.7169, 0.4879], ["Al", 0.8351, 0.9257, 0.0566], ["Sc", 0.0441, 0.0812, 0.2026], ["O", 0.7092, 0.4082, 0.0245], ["Al", 0.4959, 0.5869, 0.1622], ["O", 0.6107, 0.6834, 0.8614], ["O", 0.0307, 0.9492, 0.3297], ["Sc", 0.0417, 0.0462, 0.48], ["O", 0.3973, 0.7584, 0.7181], ["O", 0.0376, 0.7049, 0.2213], ["Sc", 0.4134, 0.6625, 0.5649], ["O", 0.6002, 0.2157, 0.0561], ["Al", 0.5588, 0.356, 0.9971], ["O", 0.8245, 0.3102, 0.8489], ["O", 0.3516, 0.9117, 0.2612], ["O", 0.3471, 0.5727, 0.224], ["Al", 0.6971, 0.3492, 0.7705], ["O", 0.3902, 0.2913, 0.9815], ["Al", 0.7799, 0.1668, 0.5563], ["Al", 0.2515, 0.1862, 0.2864], ["O", 0.7823, 0.498, 0.4801], ["O", 0.793, 0.6802, 0.3089], ["O", 0.445, 0.8092, 0.9354], ["Sc", 0.3173, 0.1106, 0.9963], ["O", 0.4262, 0.275, 0.6536], ["O", 0.7132, 0.8528, 0.4401], ["O", 0.0393, 0.4907, 0.8567], ["O", 0.9992, 0.0973, 0.8722], ["Sc", 0.3571, 0.8586, 0.0828]]}, "run_times": ["r²SCAN and HSE06 on the channel's crystal in our DFT code (8 atoms): 279 s on 16 vCPUs (AMD EPYC).", "melt and quench of the insulator on the channel with PET-MAD, 10 runs (260 atoms): 1,115 to 1,648 s each on 16 vCPUs (AMD EPYC).", "r²SCAN relaxation of the stack in our DFT code, 10 runs (260 atoms): 337 to 635 s each on 16 vCPUs (Intel Xeon).", "melt, quench and vibrations of the glass with PET-MAD, on its energy's gradient, 6 runs (120 atoms): 4,727 to 6,470 s each on 4 vCPUs (AMD EPYC).", "r²SCAN relaxation of the glass in our DFT code, 6 runs (120 atoms): 96 to 236 s each on 16 vCPUs (AMD EPYC, Intel Xeon).", "levels of the glass in our DFT code, once with HSE06 and twice with dielectric-dependent PBE0, 6 runs (120 atoms): 203 to 585 s each on 16 vCPUs (AMD EPYC, Intel Xeon)."]}